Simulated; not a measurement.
{"material": "amorphous Hf₅₇Si₂₄Zr₁₃Al₆ oxide", "family": "amorphous high-κ oxides", "design": {"base": "Hf", "second": "Si", "second_percent": 24, "third": "Zr", "third_percent": 13, "fourth": "Al", "fourth_percent": 6, "nitrogen": 0}, "nominal_atomic_percent": {"Al": 2.02, "Hf": 19.19, "O": 66.33, "Si": 8.08, "Zr": 4.38}, "method": "One cell of this glass, which learned potentials quenched from the melt and DFT then relaxed. One cell's values scatter about the glass's. Springs kept the hot anions from pairing. So fast a quench leaves more disorder than a real glass has, and the composition may really crystallise or unmix. VASP then calculated the cells in r²SCAN+rVV10 at one k-point, without spin. A cell counts as relaxed if no force is over 0.15 eV/Å. A learned potential proposes how the ions follow a strain or a field, and directions in which it slides are pinned. That can leave one cell's modulus a fifth too high. The moduli are Voigt's averages, an upper bound. Neighbours are counted within 1.32 times the cation's usual distance to its three nearest anions, and their means are over the cations. The mean bond length averages each kind of bond's median. The formation energy is from the elements' crystals and molecules, whose runs had their own cutoff and k-meshes, with no correction. The electrons' responses are plain r²SCAN's. The spectrum is of independent electrons on a finer mesh, with the empty bands raised by HSE06's shift. Tauc's line is fitted where α is 30,000 to 200,000 per cm, and no gap is given where it ends well below the cells' lowest transitions. The index is at 633 nm, from ε∞ in a finite field, with that spectrum's dispersion.", "check_against_measurements": {"summary": "Against measurements on dense films and bulk glasses of oxides and oxynitrides, this method's mean error, and its root-mean-square error in a change, were: density 1% low and 5% (45 cases); Young's modulus 18% low and 21% (29 cases); index 1% high and 3% (34 cases); dielectric constant κ 3% low and 37% (76 cases); Tauc gap 13% low and 23% (31 cases, and 1 with no value). Over amorphous materials of all sorts, they were 1% high and 2% for 50 bond lengths, and 1% high and 13% for 53 coordination numbers. No formation energy or thermal conductivity was compared.", "properties": {"density": {"bar": "met", "least_change_taken_as_resolved": "12%"}, "Young's modulus": {"bar": "missed, with an error in a change of 21% (23% among films), against a bar of 11% and 64% for predicting no change", "least_change_taken_as_resolved": "26%"}, "refractive index": {"bar": "missed, with an error in a change of 4.1% among films, against a bar of 3.5% and 19% for predicting no change", "least_change_taken_as_resolved": "7%"}, "dielectric constant κ": {"bar": "missed, with an error in a change of 37% (45% among films), against a bar of 15% and 90% for predicting no change", "least_change_taken_as_resolved": "57%"}, "Tauc gap": {"bar": "missed, with an error in a change of 23%, against a bar of 9% and 39% for predicting no change", "least_change_taken_as_resolved": "26%"}, "mean bond length": {"bar": "missed, with an error in a change of 2.7% among films, against a bar of 2% and 22% for predicting no change", "least_change_taken_as_resolved": "4%"}, "mean coordination number": {"bar": "missed, with an error in a change of 13% (15% among films), against a bar of 10% and 69% for predicting no change", "least_change_taken_as_resolved": "17%"}}}, "atoms_in_the_cell": {"Al": 2, "Hf": 19, "O": 67, "Si": 8, "Zr": 5}, "density_g_per_cm3": 6.933, "youngs_modulus_gpa": 141.488, "mean_coordination": 5.647, "mean_bond_length_angstrom": 2.01, "formation_energy_ev_per_atom": -3.502, "static_dielectric_constant": 15.331, "refractive_index": 1.963, "tauc_gap_ev": 5.425, "bulk_modulus_gpa": 127.822, "shear_modulus_gpa": 53.777, "electronic_dielectric_constant": 3.753, "hse06_gap_between_levels_at_gamma_ev": 5.271, "failures": [], "structure_from_the_learned_potential": {"cubic_cell_side_angstrom": 10.777, "positions_angstrom": {"Al": [[5.363, 8.402, 3.277], [1.629, 5.434, 3.632]], "Hf": [[2.214, 7.998, 1.401], [6.773, 7.201, 8.402], [4.895, 9.514, 6.363], [8.27, 2.367, 2.496], [8.407, 5.084, 10.371], [4.071, 5.62, 6.201], [5.904, 3.479, 8.638], [0.873, 10.083, 9.178], [0.988, 2.985, 9.74], [2.999, 0.37, 0.647], [9.976, 10.535, 1.787], [5.328, 2.094, 5.548], [0.088, 8.034, 3.878], [7.81, 10.638, 4.665], [3.025, 1.41, 7.665], [8.922, 5.565, 2.725], [4.169, 5.747, 10.079], [8.145, 9.954, 8.126], [8.629, 3.413, 5.735]], "O": [[1.207, 2.976, 0.92], [0.656, 6.332, 8.341], [4.448, 4.901, 8.022], [10.209, 2.138, 5.777], [4.884, 3.875, 10.596], [8.927, 7.353, 3.936], [1.657, 1.367, 4.982], [6.24, 0.253, 5.977], [8.806, 1.369, 0.643], [7.702, 0.842, 9.015], [4.836, 1.92, 8.32], [10.477, 4.487, 6.335], [6.994, 5.564, 3.412], [1.66, 3.021, 7.804], [8.773, 9.136, 1.178], [3.25, 7.57, 6.341], [7.296, 8.362, 9.98], [8.638, 6.186, 8.712], [8.893, 4.121, 1.324], [8.083, 0.361, 2.782], [3.524, 2.927, 6.2], [4.323, 9.324, 4.369], [6.519, 2.855, 1.751], [2.034, 1.116, 2.462], [10.482, 4.715, 10.043], [2.505, 9.108, 10.218], [10.364, 1.741, 2.695], [3.694, 6.764, 0.86], [4.918, 6.745, 3.886], [4.614, 4.44, 2.34], [9.89, 9.958, 4.145], [1.411, 3.638, 3.458], [0.864, 6.988, 0.225], [0.661, 10.76, 0.372], [4.638, 1.503, 3.818], [3.812, 0.439, 6.017], [2.278, 1.24, 9.63], [6.827, 3.192, 6.88], [8.212, 5.396, 6.025], [1.308, 8.705, 7.773], [7.459, 2.014, 4.592], [1.553, 9.374, 5.144], [2.244, 4.959, 9.885], [4.106, 1.9, 1.157], [5.761, 6.83, 6.568], [0.505, 7.256, 5.788], [4.63, 7.647, 9.224], [9.791, 9.553, 9.063], [1.091, 0.423, 7.491], [6.266, 8.304, 1.789], [8.323, 7.834, 6.841], [3.239, 9.68, 2.095], [10.092, 2.061, 9.259], [8.923, 10.652, 6.423], [4.653, 10.256, 10.517], [6.38, 5.572, 9.625], [2.302, 5.153, 5.26], [5.2, 4.423, 4.916], [2.105, 7.093, 3.215], [6.721, 8.877, 4.502], [6.318, 9.13, 7.764], [0.012, 5.959, 3.209], [0.52, 8.96, 2.207], [3.759, 9.929, 8.065], [8.972, 3.865, 3.825], [8.167, 6.605, 0.981], [7.738, 3.247, 9.713]], "Si": [[0.872, 5.89, 9.856], [5.408, 5.229, 3.505], [1.044, 2.417, 2.409], [1.755, 8.209, 6.35], [5.022, 3.18, 1.311], [7.55, 8.188, 0.811], [8.621, 1.82, 9.895], [4.041, 9.181, 9.502]], "Zr": [[1.358, 3.302, 5.783], [9.911, 6.284, 7.076], [3.156, 0.206, 3.956], [0.134, 0.245, 5.734], [7.321, 6.991, 5.183]]}}, "structure_relaxed_by_dft": {"cubic_cell_side_angstrom": 10.758, "positions_angstrom": {"Al": [[5.334, 8.414, 3.224], [1.647, 5.431, 3.619]], "Hf": [[2.219, 7.98, 1.396], [6.741, 7.167, 8.376], [4.866, 9.446, 6.378], [8.257, 2.37, 2.491], [8.383, 5.072, 10.355], [4.066, 5.603, 6.197], [5.902, 3.451, 8.638], [0.855, 10.078, 9.173], [1.004, 2.976, 9.719], [2.975, 0.366, 0.653], [9.966, 10.521, 1.805], [5.346, 2.064, 5.584], [0.101, 8.019, 3.867], [7.798, 10.62, 4.661], [3.005, 1.402, 7.627], [8.92, 5.56, 2.711], [4.167, 5.725, 10.068], [8.113, 9.912, 8.105], [8.61, 3.42, 5.725]], "O": [[1.227, 2.971, 0.923], [0.64, 6.326, 8.319], [4.48, 4.898, 8.012], [10.186, 2.139, 5.755], [4.866, 3.841, 10.571], [8.924, 7.331, 3.939], [1.674, 1.377, 5.01], [6.236, 0.215, 5.98], [8.801, 1.364, 0.646], [7.688, 0.835, 8.988], [4.845, 1.902, 8.239], [10.434, 4.484, 6.328], [6.981, 5.566, 3.376], [1.652, 3.022, 7.782], [8.757, 9.141, 1.169], [3.241, 7.566, 6.346], [7.303, 8.342, 9.929], [8.602, 6.143, 8.674], [8.882, 4.109, 1.316], [8.082, 0.368, 2.78], [3.52, 2.938, 6.176], [4.33, 9.303, 4.376], [6.505, 2.85, 1.736], [2.018, 1.09, 2.487], [10.456, 4.695, 10.021], [2.491, 9.092, 10.219], [10.345, 1.755, 2.702], [3.688, 6.726, 0.876], [4.913, 6.752, 3.861], [4.591, 4.428, 2.338], [9.884, 9.943, 4.122], [1.43, 3.636, 3.458], [0.863, 6.961, 0.231], [0.686, 0.011, 0.385], [4.662, 1.495, 3.834], [3.818, 0.422, 6.012], [2.29, 1.248, 9.607], [6.827, 3.197, 6.876], [8.164, 5.401, 6.0], [1.286, 8.696, 7.771], [7.439, 2.009, 4.597], [1.558, 9.369, 5.145], [2.24, 4.943, 9.849], [4.065, 1.898, 1.188], [5.717, 6.879, 6.534], [0.502, 7.249, 5.776], [4.6, 7.624, 9.213], [9.758, 9.547, 9.065], [1.079, 0.428, 7.49], [6.243, 8.285, 1.74], [8.275, 7.837, 6.838], [3.264, 9.645, 2.104], [10.087, 2.04, 9.239], [8.919, 10.615, 6.412], [4.639, 10.244, 10.506], [6.368, 5.565, 9.655], [2.297, 5.165, 5.256], [5.208, 4.442, 4.914], [2.111, 7.097, 3.222], [6.734, 8.866, 4.427], [6.272, 9.11, 7.786], [0.031, 5.943, 3.196], [0.522, 8.935, 2.185], [3.726, 9.907, 8.056], [8.943, 3.872, 3.817], [8.179, 6.607, 0.972], [7.735, 3.232, 9.698]], "Si": [[0.861, 5.87, 9.833], [5.397, 5.23, 3.488], [1.053, 2.413, 2.413], [1.743, 8.201, 6.35], [5.0, 3.164, 1.317], [7.547, 8.18, 0.787], [8.612, 1.804, 9.875], [4.026, 9.166, 9.493]], "Zr": [[1.358, 3.311, 5.766], [9.871, 6.286, 7.056], [3.172, 0.206, 3.971], [0.13, 0.249, 5.729], [7.283, 6.987, 5.135]]}}, "run_times": ["melt and quench on the learned potential PET-MAD-S 1.6 (with VASP's single points, to correct its pressure), 6 runs (98 to 101 atoms): 5,400 to 6,821 s each on 4 vCPUs (AMD EPYC).", "r²SCAN+rVV10 relaxation in VASP, 6 runs (98 to 101 atoms): 263 to 671 s each on 16 vCPUs (AMD EPYC, Intel Xeon).", "r²SCAN response to a field in VASP, 4 runs (98 to 101 atoms): 1,091 to 2,741 s each on 16 vCPUs (AMD EPYC, Intel Xeon).", "r²SCAN+rVV10 force constants in VASP, 4 runs (98 to 101 atoms): 597 to 718 s each on 16 vCPUs (AMD EPYC).", "r²SCAN+rVV10 elastic constants in VASP, 5 runs (98 to 101 atoms): 956 to 1,855 s each on 16 vCPUs (AMD EPYC).", "HSE06 levels in VASP, 4 runs (98 to 101 atoms): 223 to 368 s each on 16 vCPUs (AMD EPYC).", "r²SCAN optical spectrum in VASP, 4 runs (98 to 101 atoms): 512 to 1,200 s each on 16 vCPUs (AMD EPYC, Intel Xeon).", "r²SCAN+rVV10 elastic constants in VASP, with no result: 903 s on 16 vCPUs (Intel Xeon)."]}